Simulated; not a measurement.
{"formula": "C7H7ClCoN2O4", "space_group": "C2/c", "property": "lattice thermal conductivity", "of": {"temperature_K": 600}, "method": {"name": "the phonons' Boltzmann equation with three-phonon, four-phonon and isotope scattering but none by spins, and wave-like tunnelling between branches, on forces from r²SCAN+rVV10", "program": "The DFT code, phono3py 4.13 and FourPhonon 1.3, with our own scripts for the force constants", "known_error": "In our tests near 300 K, some in PBEsol, crystals that were too anharmonic for this method or had imaginary modes came out at 0.3 to 4 times the measured value."}, "notes": ["The forces are those of the ferromagnetic state that was calculated, at 0 K. Heat that the spins carry is left out, and so is their scattering of phonons. That scattering would lower the lattice's part, above all where the spins are disordered. In our test at 300 K, MnF₂, MnO and MnTe, and NiO and Fe₂O₃ with a U, came out at 0.7 to 1.4 times their measured conductivities, but Cr₂O₃ at 3.4 times.", "An element's sites are numbered in the order in which the structure lists them.", "Wavevectors q are in the reciprocal axes of the conventional cell. After ≡ comes the shortest equivalent one.", "The remaining notes are on the crystal's structure and ground state.", "Without a U, the gap in r²SCAN+rVV10 of a compound with moments on an open d shell can be several times too narrow.", "r²SCAN+rVV10 can choose the wrong magnetic order, or give one to a crystal that really has none."], "caution": "Some of these results are doubtful; see the notes after them.", "values": {"conductivity_W_per_m_K": null}, "structure": {"cell": {"a": 7.548, "b": 16.246, "c": 7.995, "beta": 115.07}, "sites": [["Co", "4a", 0, 0, 0], ["C", "4e", 0, 0.3761, 0.25], ["C", "8f", 0.0098, 0.2468, 0.3387], ["C", "8f", 0.0475, 0.3576, 0.5707], ["C", "8f", 0.2256, 0.4146, 0.6538], ["O", "8f", 0.1779, 0.0741, 0.4377], ["O", "8f", 0.2444, 0.057, 0.1901], ["N", "8f", 0.0156, 0.328, 0.39], ["H", "4e", 0, 0.4424, 0.25], ["H", "8f", 0.0212, 0.1972, 0.4324], ["H", "8f", 0.0827, 0.3897, 0.9353], ["H", "8f", 0.073, 0.304, 0.6599], ["Cl", "4e", 0, 0.8983, 0.25]], "relaxed_in": "r²SCAN+rVV10", "starting_structure": "a measured one from the Crystallography Open Database"}, "ground_state": {"method": "r²SCAN+rVV10", "program": "dft", "energy_above_hull_meV_per_atom": 206, "magnetic_order": "ferromagnetic", "kind_of_order_is_decided_in_this_method": false}, "notes_on_the_results": {"notes": ["The conductivity isn't settled, since the calculation gives its phonons a mean width of 34.4% of their frequencies, counting none as over 100%, which is too wide for the method, whose limit is 8%. That width may be the method's error, since the crystal has stiff bonds, with phonons up to 3274 cm⁻¹, and where such bonds swing, as in a molecular ion, this method can overstate four-phonon scattering. Without four-phonon scattering, whose calculated rates are unsure once they are so high, the mean width would be 7.1%. The fitted force constants give no imaginary phonon.", "The mesh of phonons is too coarse for it. Much of the heat would pass by tunnelling between modes, which this method overestimates in a crystal of weakly bound layers, chains or molecules. The solution itself came to 3.92 W/(m K), as a mean over directions. That and the figures below may be far off, and count as no values. In our tests, crystals that were too anharmonic mostly came out at 0.4 to 0.9 times their measured conductivities, but CuI at 4 times. The force constants were fitted to the forces in 70 randomly displaced supercells, with Born charges found by perturbation theory with PBEsol+U, on the crystal as relaxed in that, with a U of 3.32 eV on Co.", "By direction, the solution came to 3.20 W/(m K) along a, 4.57 along b and 4.87 along c, and its principal values are 2.20, 4.57 and 4.98. The lowest lies 12° from the normal to b and c. The lowest isn't settled, since much of it is tunnelling between modes, which this method overestimates across weakly bound layers or chains.", "The heat capacity is 2.71 MJ/(m³ K). In displacements as large as classical thermal motion's, the cubic forces are 17% of the harmonic ones. The strongest bonds set that figure, which says little of a loosely held atom. Over all the modes, most of which carry little heat, the phonons' widths are on average 34.4% of their frequencies, and would be 7.1% without four-phonon scattering. Four-phonon collisions make 52% of the scattering of those that carry the heat.", "Half of the heat is carried by phonons below 51 cm⁻¹, and nine tenths below 472, in a spectrum that reaches 3274 and whose widest gap runs from 1686 to 3027. Half is carried by free paths of over 0.50 nm, in modes that hold 1.2% of the heat capacity. Half is carried by phonons that are faster than 2.1 km/s, and half by those that live longer than 0.29 ps. These medians follow whichever modes still carry the heat, so more scattering can raise them.", "By frequency, in steps of 100 cm⁻¹ from zero, the shares of the heat are 61, 9, 14, 3, 7 and 2%, with 4% above 600. By branch, counted from the lowest at each wavevector, the first 6 carry 25, 24, 7, 2, 1 and 1%, and the other 126 together 41%.", "These are the 8 modes with the largest shares of the heat on this mesh of 90 wavevectors, each with its number of equivalent wavevectors, its frequency, speed and lifetime, and their joint share: branch 2 at q = (1/5, 0, 0), ×2, 33 cm⁻¹, 4.2 km/s, 0.84 ps, 5.2%; branch 3 at q = (0, 1/3, 0), ×2, 29 cm⁻¹, 4.1 km/s, 1.3 ps, 4.4%; branch 2 at q = (1/5, 1/3, 0), ×4, 34 cm⁻¹, 3.2 km/s, 0.57 ps, 3.4%; branch 1 at q = (1/5, 1/3, −1/3), ×4, 34 cm⁻¹, 2.5 km/s, 0.55 ps, 2.8%; branch 2 at q = (2/5, 1/3, −1/3), ×4, 50 cm⁻¹, 3.1 km/s, 0.51 ps, 2.8%; branch 1 at q = (1/5, 1/3, 0), ×4, 21 cm⁻¹, 1.8 km/s, 1.4 ps, 2.5%; branch 1 at q = (0, 1/3, 1/3), ×4, 39 cm⁻¹, 2.6 km/s, 0.47 ps, 2.3%; branch 2 at q = (0, 0, 1/3), ×2, 46 cm⁻¹, 3.3 km/s, 0.45 ps, 2.2%. The modes nearest Γ also stand for the longer waves that the mesh misses, so their shares, and those of the lowest frequencies, depend on the mesh. The four-phonon rates are sampled at random, so the lifetime and share of a mode that is scattered mostly that way can be far off.", "It would be 6% higher without four-phonon scattering, the same with one isotope of each element, and the same by relaxation times. Tunnelling between modes gives 97% of it, or 3.8 W/(m K), which is left out of the shares of the heat above. In grains of 100 nm, whose walls scatter every phonon, it is 3.92 W/(m K), or 100% as much. That includes 3.8 W/(m K) of tunnelling, which was calculated again with the walls' scattering added to the modes' widths. Of the heat in those grains, tunnelling aside, half is carried below 51 cm⁻¹ and nine tenths below 472, and the lowest three branches carry 55%. Tunnelling isn't calculated again for the mean values without four-phonon scattering and with one isotope of each element, but is held at 3.8 W/(m K).", "By the fitted force constants, the lowest optical mode at Γ is 56 cm⁻¹, with 36% of its kinetic energy on O (22% on O2 and 14% on O1), 30% on C (10% on C2) and 27% on Cl; and the lowest mode of the waves that double the cell, at the zone-boundary point q = (1, 0, 0) ≡ (0, 1, 0), is 5 cm⁻¹, with 28% of its kinetic energy on C, 25% on Co, 24% on O (13% on O1 and 11% on O2) and 11% on Cl. Under 40 cm⁻¹ the fit can be off by tens of cm⁻¹, and can hide a weak instability. A mode can be low because its atoms are heavy, so these shares needn't show which atom is held most loosely.", "At 600 K its phonons are strongly damped. Heat then also shifts their frequencies, which is left out, and can change the value by a third or more. The widths and the four-phonon share may be too high, and the conductivity too low, since the crystal has stiff bonds, with phonons up to 3274 cm⁻¹, and where such bonds swing, as in a molecular ion, this method can overstate four-phonon scattering. Hydrogen's zero-point motion is large, and its effect on the force constants is left out. In our test, r²SCAN gave LiH 1.5 times its measured conductivity, and NaH 3 times a pressed pellet's.", "In its harmonic spectrum, by frozen waves, a mode at Γ or on the zone's boundary is too soft, beside the calculation's noise, to be sure of its frequency or that it's real.", "The remaining notes are on the crystal's structure and ground state.", "The magnetic order is undecided, since the lowest states are too close to rank with confidence."]}, "run_times": {"this_property": ["Drawing of randomly displaced supercells: 6 s on 4 vCPUs (Intel Xeon).", "r²SCAN+rVV10 single point, 74 runs (spin-polarised): from 35 s (132 atoms, 4 k-points) to 13 min (220 atoms, 18 k-points) on 16 vCPUs, summing to 2.8 h.", "PBEsol+U single point, 2 runs (44 atoms, 3×3×3 k-mesh, spin-polarised): 10 to 14 s each on 16 vCPUs (Intel Xeon).", "PBEsol+U search for the lowest filling of the orbitals (44 atoms, 8 k-points, spin-polarised, light settings): 4.5 min on 4 vCPUs (Intel Xeon).", "PBEsol+U relaxation, 2 runs (44 atoms, spin-polarised): 50 s (3×3×3 k-mesh, 12 steps) and 58 s (108 k-points, 2 steps) on 16 vCPUs (Intel Xeon).", "PBEsol+U single point with band energies, 2 runs (44 atoms, 108 k-points, spin-polarised): 34 s (bands at 6 k-points) and 63 s (bands at 69 k-points) on 16 vCPUs.", "PBEsol+U DFPT permittivity and Born charges with their ground state (44 atoms, 40 k-points, further k-points of its own for the field's response, spin-polarised): 11 min on 16 vCPUs (Intel Xeon).", "phono3py and FourPhonon, phonon Boltzmann transport with three-phonon scattering and randomly sampled four-phonon processes, after a fit of force constants to given forces (44 atoms, 90 three-phonon q-points): 14 min on 16 vCPUs (Intel Xeon).", "Together these used 53 vCPU-hours."]}}